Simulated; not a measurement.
{"formula": "CaAlSiN3", "space_group": "P2_1", "property": "Seebeck coefficient against doping and temperature", "of": {"carriers": "electrons"}, "method": {"name": "Boltzmann equation at a constant relaxation time, on r²SCAN's bands with spin–orbit coupling", "program": "The DFT code and BoltzTraP2 26.3.1", "known_error": "In our only tests with gaps over 1 eV in r²SCAN, on three oxides and TiCoSb, whose gaps reach 2.2 eV, it fell short of all 14 measured coefficients, typically by a third."}, "notes": ["BoltzTraP2 interpolated the bands from 267 k-points that symmetry leaves distinct, and misses further points near the edges by about 1 meV.", "Each mass is that of one parabolic band with as many electrons and the same conductivity or Seebeck coefficient.", "The values without an axis are for grains of all orientations side by side. In so low a symmetry the axes are the conductivity's principal ones, which are found anew at each doping and temperature.", "While one sign of carrier conducts, the coefficient depends on how the relaxation time changes with energy, and not on its length. The second set of values has scattering in proportion to the density of states, which in doped crystals missed measurements by more, nearly always falling short, and sometimes had the wrong sign.", "Doping only moves the Fermi level in the static crystal's bands, which is crude at 10²¹ per cm³. Phonon drag and polarons are left out, and whether the crystal can be so doped or so heated isn't calculated.", "The remaining notes are on the crystal's structure and ground state.", "The gap in r²SCAN is typically 20 to 30% too narrow, by our tests."], "caution": "Some of these results are doubtful; see the notes after them.", "values": {"net_doping_per_cm3": [1e+18, 1e+19, 1e+20, 1e+21], "seebeck_coefficient_microvolt_per_K": {"300 K": [-525, -328, -146, -35], "600 K": [-612, -414, -222, -75], "900 K": [-666, -468, -274, -114]}, "seebeck_coefficient_with_scattering_by_density_of_states_microvolt_per_K": {"300 K": [-480, -285, -114, -13], "600 K": [-568, -370, -181, -26], "900 K": [-614, -416, -221, -47]}, "seebeck_coefficient_by_axis_microvolt_per_K": {"best conducting": {"300 K": [-522, -325, -142, -40], "600 K": [-606, -409, -216, -85], "900 K": [-655, -457, -262, -129]}, "second": {"300 K": [-528, -331, -148, -32], "600 K": [-617, -420, -228, -64], "900 K": [-677, -479, -285, -93]}, "third": {"300 K": [-530, -333, -150, -30], "600 K": [-615, -417, -224, -74], "900 K": [-670, -472, -277, -124]}}, "conductivity_over_relaxation_time_1e18_per_ohm_m_s": {"300 K": [0.026, 0.26, 2.6, 25], "600 K": [0.026, 0.26, 2.5, 24], "900 K": [0.025, 0.25, 2.5, 23]}, "conductivity_over_relaxation_time_by_axis_1e18_per_ohm_m_s": {"best conducting": {"300 K": [0.037, 0.36, 3.6, 32], "600 K": [0.035, 0.35, 3.5, 32], "900 K": [0.033, 0.33, 3.3, 32]}, "second": {"300 K": [0.03, 0.3, 3.1, 32], "600 K": [0.031, 0.31, 3.1, 30], "900 K": [0.032, 0.32, 3.2, 27]}, "third": {"300 K": [0.0098, 0.099, 1.0, 9.7], "600 K": [0.01, 0.1, 1.0, 9.4], "900 K": [0.01, 0.1, 1.0, 9.2]}}, "fermi_level_above_the_conduction_band_bottom_eV": {"300 K": [-0.09, -0.03, 0.05, 0.29], "600 K": [-0.24, -0.12, 0.02, 0.27], "900 K": [-0.41, -0.23, -0.04, 0.25]}, "conductivity_mass_in_electron_masses": {"300 K": [1.1, 1.1, 1.1, 1.1], "600 K": [1.1, 1.1, 1.1, 1.2], "900 K": [1.1, 1.1, 1.1, 1.2]}, "seebeck_mass_in_electron_masses": {"300 K": [1.3, 1.3, 1.3, 1.2], "600 K": [1.3, 1.3, 1.2, 1.3], "900 K": [1.3, 1.3, 1.3, 1.4]}, "highest_power_factor_over_relaxation_time_1e10_W_per_m_K2_s": {"300 K": 5.5, "600 K": 15, "900 K": 30}, "doping_at_that_power_factor_per_cm3": {"300 K": 1e+20, "600 K": 3e+20, "900 K": 1e+21}, "seebeck_coefficient_at_that_power_factor_microvolt_per_K": {"300 K": -135, "600 K": -136, "900 K": -114}, "gap_of_these_bands_eV": 3.83}, "structure": {"cell": {"a": 5.648, "b": 5.043, "c": 5.662, "beta": 119.6}, "sites": [["Ca", "2a", 0.1905, 0, 0.0059], ["Al", "2a", 0.1683, 0.4686, 0.6528], ["Si", "2a", 0.4833, 0.9722, 0.6499], ["N", "2a", 0.1739, 0.1059, 0.5836], ["N", "2a", 0.2604, 0.5061, 0.0166], ["N", "2a", 0.4213, 0.6305, 0.5672]], "relaxed_in": "r²SCAN", "starting_structure": "a guess, made by putting other elements into another crystal's structure, and relaxing or resizing it with learned potentials"}, "ground_state": {"method": "r²SCAN", "program": "dft", "energy_above_hull_meV_per_atom": 0, "magnetic_order": "none"}, "notes_on_the_results": {"notes": ["The bands have a gap of 3.83 eV, against a gap of 3.83 eV without spin–orbit coupling.", "Within 0.3 eV of their bottom, the conduction bands have minima at Γ (one valley).", "The highest power factor is sought among the dopings of 10¹⁷ to 10²¹ per cm³ that give the coefficient the carriers' own sign, and leave the Fermi level within 0.5 eV of the gap. At 900 K it is still rising at one of those limits."]}, "run_times": {"this_property": ["r²SCAN+SOC single point with band energies, 3 runs (12 atoms, 64 k-points): from 11 s (bands at 26 k-points) to 31 s (bands at 183 k-points) on 16 vCPUs (AMD EPYC), summing to 58 s.", "BoltzTraP2, band interpolation and Boltzmann transport (12 atoms, 20 bands, 267 irreducible k-points): 10 s on 4 vCPUs (AMD EPYC).", "BoltzTraP2, band interpolation and search for valleys (12 atoms, 20 bands, 267 irreducible k-points): 4 s on 4 vCPUs (AMD EPYC).", "Together these used 16 vCPU-minutes."]}}